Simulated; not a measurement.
{"formula": "SrVO3Cl", "space_group": "Pnma", "property": "lattice thermal conductivity", "of": {"temperature_K": 300}, "method": {"name": "the phonons' Boltzmann equation with three-phonon, four-phonon and isotope scattering, and wave-like tunnelling between branches, on forces from r²SCAN", "program": "The DFT code, phono3py 4.13 and FourPhonon 1.3, with our own scripts for the force constants", "known_error": "In our test of r²SCAN near 300 K on 44 crystals that are bonded in three dimensions, it lay typically 13% above single crystals' measured values and 50% above polycrystals', and one in ten was off by a factor of 2."}, "notes": ["The crystal is taken as perfectly ordered, and any mixing of its elements on one kind of site, as in a solid solution, would usually lower the conductivity, and greatly if their masses differ widely.", "The conductivity is a mean over directions, for the perfect lattice as it is at 0 K, whether or not that survives to this temperature.", "The force constants were fitted to the forces in 58 randomly displaced supercells, with Born charges found by perturbation theory with r²SCAN.", "The strongest bonds set the cubic forces' share, which says little of a loosely held atom.", "The carriers' medians are weighted by the heat that each mode carries, and that of the free path needn't be the product of the other two. These medians follow whichever modes still carry the heat, so more scattering can raise them.", "The carriers' speed along a direction is only its part that way, and the figures that name no direction are of the mean.", "Branches are counted from the lowest at each wavevector.", "The phonons' mesh has 245 wavevectors, and a listed mode's share of the heat is that of all its equivalent wavevectors together. The modes nearest Γ also stand for the longer waves that the mesh misses, so their shares, and those of the lowest frequencies, depend on the mesh.", "Tunnelling between branches is in the conductivity, and is left out of the shares of the heat and of the medians.", "An element's sites are numbered in the order in which the structure lists them.", "Wavevectors q are in the reciprocal axes of the conventional cell.", "The remaining notes are on the crystal's structure and ground state.", "In our tests on thirteen oxides of pentavalent V, the gap in r²SCAN was from 13% narrower than the measured one to 30% wider, and more often wider."], "values": {"conductivity_W_per_m_K": 2.4, "conductivity_by_axis_W_per_m_K": {"a": 1.4, "b": 4.2, "c": 1.5}, "isotopically_pure_conductivity_W_per_m_K": 2.4, "conductivity_in_100_nm_grains_W_per_m_K": 2.2, "conductivity_by_axis_within_one_100_nm_grain_W_per_m_K": {"a": 1.2, "b": 4.1, "c": 1.3}, "frequency_below_which_heat_is_carried_in_100_nm_grains_cm-1": {"50%": 122, "90%": 477}, "percent_of_heat_by_the_lowest_three_branches_in_100_nm_grains": 31, "lattice_thermal_diffusivity_mm2_per_s": 1.1, "isochoric_heat_capacity_MJ_per_m3_K": 2.12, "heat_carriers": {"median_free_path_nm": 3.7, "median_speed_km_per_s": 2.6, "median_lifetime_ps": 1.7, "percent_of_heat_capacity_that_carries_half_the_heat": 4.7}, "heat_carriers_along_the_best_direction": {"median_speed_km_per_s": 3.1, "median_lifetime_ps": 0.67, "percent_of_heat_capacity_that_carries_half_the_heat": 4.5}, "heat_carriers_along_the_worst_direction": {"median_speed_km_per_s": 1.9, "median_lifetime_ps": 3.6, "percent_of_heat_capacity_that_carries_half_the_heat": 0.5}, "frequency_below_which_heat_is_carried_cm-1": {"50%": 101, "90%": 466}, "percent_of_heat_by_frequency_cm-1": {"0 to 100": 50, "100 to 200": 12, "200 to 300": 14, "300 to 400": 10, "400 to 500": 5, "500 to 600": 4, "over 600": 5}, "percent_of_heat_by_branch": {"1": 12, "2": 13, "3": 10, "4": 5, "5": 4, "6": 1, "7 to 72": 55}, "modes_that_carry_the_most_heat": [{"branch": 3, "at": "q = (0, 0, 1/7)", "equivalent_wavevectors": 2, "frequency_cm-1": 35, "speed_km_per_s": 5.0, "lifetime_ps": 11, "percent_of_heat": 2.1}, {"branch": 4, "at": "q = (1/5, 0, 1/7)", "equivalent_wavevectors": 4, "frequency_cm-1": 45, "speed_km_per_s": 4.6, "lifetime_ps": 6.1, "percent_of_heat": 1.7}, {"branch": 3, "at": "q = (1/5, 0, 0)", "equivalent_wavevectors": 2, "frequency_cm-1": 34, "speed_km_per_s": 5.0, "lifetime_ps": 9.0, "percent_of_heat": 1.6}, {"branch": 2, "at": "q = (1/5, 1/7, 0)", "equivalent_wavevectors": 4, "frequency_cm-1": 35, "speed_km_per_s": 3.8, "lifetime_ps": 6.8, "percent_of_heat": 1.6}, {"branch": 2, "at": "q = (0, 0, 1/7)", "equivalent_wavevectors": 2, "frequency_cm-1": 18, "speed_km_per_s": 2.5, "lifetime_ps": 29, "percent_of_heat": 1.4}, {"branch": 1, "at": "q = (1/5, 1/7, 1/7)", "equivalent_wavevectors": 8, "frequency_cm-1": 34, "speed_km_per_s": 2.5, "lifetime_ps": 7.2, "percent_of_heat": 1.3}, {"branch": 2, "at": "q = (0, 1/7, 1/7)", "equivalent_wavevectors": 4, "frequency_cm-1": 36, "speed_km_per_s": 3.2, "lifetime_ps": 7.9, "percent_of_heat": 1.2}, {"branch": 2, "at": "q = (1/5, 1/7, 1/7)", "equivalent_wavevectors": 8, "frequency_cm-1": 42, "speed_km_per_s": 3.0, "lifetime_ps": 5.1, "percent_of_heat": 1.2}], "heat_capacity_weighted_anharmonic_linewidth_percent_of_frequency": 3.3, "cubic_forces_at_classical_thermal_displacements_percent_of_harmonic": 15, "four_phonon_percent_of_heat_carrying_phonons_scattering": 11, "tunnelling_percent_of_conductivity": 16}, "structure": {"cell": {"a": 10.11, "b": 5.254, "c": 6.965}, "sites": [["Sr", "4c", 0.1921, 0.25, 0.0967], ["V", "4c", 0.0416, 0.25, 0.5544], ["O", "4c", 0.1409, 0.25, 0.7346], ["O", "8d", 0.0996, 0.5075, 0.4047], ["Cl", "4c", 0.393, 0.25, 0.4321]], "relaxed_in": "r²SCAN", "starting_structure": "a calculated one from the Materials Project"}, "ground_state": {"method": "r²SCAN", "program": "dft", "energy_above_hull_meV_per_atom": 0, "magnetic_order": "none"}, "notes_on_the_results": {"notes": ["The conductivity would be 12% higher without four-phonon scattering, and 2% lower in the relaxation-time approximation.", "Our own correction for the longest sound waves, which phono3py's mesh samples poorly, gives 7% of the conductivity.", "The grains' walls are taken to scatter every phonon. The conductivity in grains includes 0.39 W/(m K) of tunnelling, which was calculated again with the walls' scattering added to the modes' widths. The values by axis within one grain include tunnelling.", "Tunnelling isn't calculated again for the mean values without four-phonon scattering and with one isotope of each element, but is held at 0.39 W/(m K).", "By the fitted force constants, the lowest optical mode at Γ is 40 cm⁻¹, moving the atoms mostly along b, with 46% of its kinetic energy on Sr, 19% on O (12% on O1), 19% on Cl and 16% on V; and the lowest mode of the waves that double the cell, at q = (1/2, 0, 0), is 29 cm⁻¹, moving the atoms mostly along b, with 44% of its kinetic energy on Sr, 20% on V, 20% on O (11% on O2) and 17% on Cl. Under 40 cm⁻¹ the fit can be off by tens of cm⁻¹, and can hide a weak instability. A mode can be low because its atoms are heavy, so these shares needn't show which atom is held most loosely.", "A separate calculation of its harmonic spectrum, by frozen waves, found no imaginary mode at its own wavevectors."]}, "run_times": {"this_property": ["Drawing of randomly displaced supercells: 2 s on 4 vCPUs (Intel Xeon).", "r²SCAN single point, 58 runs: from 8 s (120 atoms, 1 k-point) to 35 s (120 atoms, 6 k-points) on 16 vCPUs (AMD EPYC), summing to 15 min.", "r²SCAN single point, 4 runs (72 atoms, 3 k-points): 21 to 24 s each on 4 vCPUs (AMD EPYC), summing to 90 s.", "r²SCAN DFPT permittivity and Born charges with their ground state (24 atoms, 54 k-points, further k-points of its own for the field's response): 24 s on 16 vCPUs (AMD EPYC).", "phono3py and FourPhonon, phonon Boltzmann transport with three-phonon scattering and randomly sampled four-phonon processes, after a fit of force constants to given forces (24 atoms, 245 three-phonon q-points): 5.5 min on 16 vCPUs (AMD EPYC).", "Together these used 5.6 vCPU-hours."]}}